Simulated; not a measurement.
{"formula": "ZrSnO4", "space_group": "I-4m2", "property": "Bader charges", "method": {"name": "r²SCAN, with Bader's analysis of the density", "program": "our DFT code", "known_error": "In our tests on over 100 crystals, our DFT code's and VASP's mean charges of an element differed by 0.01 e in the median, and by about 0.3 e at most, in perchlorates, where our DFT code's match a calculation with all the electrons."}, "notes": ["A Bader charge is not an oxidation state: in a salt it's usually smaller, and in an alloy it also counts how the atoms share the space.", "Our own script averages the atoms' charges, and gives any maximum of the density on a bond between two like atoms of a non-metal or metalloid to those atoms.", "The values leave out spin–orbit coupling.", "The remaining notes are on the crystal's structure and ground state.", "The gap in r²SCAN is typically 20 to 30% too narrow, by our tests."], "caution": "The crystal's structure or ground state is in some doubt; see the notes after the results.", "values": {"mean_charges_e": {"Zr": 2.69, "Sn": 2.62, "O": -1.33}, "mean_basin_volumes_Å3": {"Zr": 10.6, "Sn": 10.3, "O": 15.9}}, "structure": {"cell": {"a": 3.969, "c": 10.718}, "sites": [["Zr", "2a", 0, 0, 0], ["Sn", "2c", 0, 0.5, 0.25], ["O", "4e", 0, 0, 0.2027], ["O", "4f", 0, 0.5, 0.0541]], "relaxed_in": "r²SCAN", "starting_structure": "a calculated one from the Alexandria database"}, "ground_state": {"method": "r²SCAN", "program": "our DFT code", "energy_above_hull_meV_per_atom": 86, "magnetic_order": "none"}, "notes_on_the_results": {"notes": ["The remaining notes are on the crystal's structure and ground state.", "Another structure of this formula, one from Alexandria in space group Cmmm, lies 44 meV per atom below the crystal."]}, "run_times": {"this_property": ["Our DFT code, r²SCAN single point with Bader charges (6 atoms, 512 k-points): 8 s on 4 vCPUs (AMD EPYC)."]}}